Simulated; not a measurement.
{"formula": "Mg2InTaN4", "space_group": "I-42m", "property": "Pockels effect", "method": {"name": "r²SCAN perturbation theory for χ⁽²⁾, the Raman tensors, the Born charges and the vibrations at Γ, in a clamped cell at 0 K and at low optical frequency", "program": "The DFT code, with our own scripts for combining those by Veithen, Gonze and Ghosez's formula", "known_error": "In our tests on ten bulk crystals with gaps over 1.5 eV in r²SCAN, a main entry was typically 16% from the measured one and 0.6 to 1.3 times it, but three or four times off against films of AlN and GaN, and other entries were rougher."}, "notes": ["r is in Voigt's notation, with x, y and z along a, b and c. Symmetry gives the entries that aren't listed, and all change sign in the inverted crystal.", "Each largest value is over all polarisations of the light and directions of the field. The field's sense, which isn't given, is the one that makes r positive, and its parts' signs follow that.", "A field E changes the refractive index n by −n³rE/2.", "The values leave out spin–orbit coupling.", "The remaining notes are on the crystal's structure and ground state.", "The gap in r²SCAN is typically 20 to 30% too narrow, by our tests."], "structure": {"cell": {"a": 4.803, "c": 9.515}, "sites": [["Mg", "4d", 0, 0.5, 0.25], ["In", "2a", 0, 0, 0], ["Ta", "2b", 0, 0, 0.5], ["N", "8i", 0.2306, 0.2306, 0.3781]], "relaxed_in": "r²SCAN", "starting_structure": "a calculated one from the Alexandria database"}, "values": {"largest_r_pm_per_V": 1.8, "largest_n3r_pm_per_V": 21.3, "largest_n3r_over_the_permittivity_along_the_field_pm_per_V": 2.13, "of_the_largest_r": {"light_polarised": "at θ = 49° from z and φ = 45° from x", "field": "at θ = 69° from z and φ = 45° from x", "electrons_part_pm_per_V": 1.43, "ions_part_pm_per_V": 0.37, "clamped_permittivity_along_the_field": 10.2, "vibrations_that_give_most": [{"frequency_cm-1": 174, "part_pm_per_V": 0.42, "kinetic_energy": "64% on In, 15% on Ta, 10% on Mg and 10% on N"}, {"frequency_cm-1": 644, "part_pm_per_V": 0.35, "kinetic_energy": "92% on N"}, {"frequency_cm-1": 477, "part_pm_per_V": -0.21, "kinetic_energy": "89% on N"}]}, "of_the_largest_n3r_over_the_permittivity": {"light_polarised": "at θ = 57° from z and φ = 45° from x", "field": "at θ = 52° from z and φ = 45° from x", "refractive_index": 2.298, "r_pm_per_V": 1.71, "electrons_part_pm_per_V": 1.42, "ions_part_pm_per_V": 0.3, "clamped_permittivity_along_the_field": 9.77, "vibrations_that_give_most": [{"frequency_cm-1": 489, "part_pm_per_V": -0.34, "kinetic_energy": "84% on N and 12% on Mg"}, {"frequency_cm-1": 174, "part_pm_per_V": 0.33, "kinetic_energy": "64% on In, 15% on Ta, 10% on Mg and 10% on N"}]}, "r_pm_per_V": {"r41": 1.69, "r63": 1.15}, "electrons_parts_pm_per_V": {"r41": 1.3, "r63": 1.11}, "ions_parts_pm_per_V": {"r41": 0.39, "r63": 0.04}, "refractive_indices_for_light_polarised": {"across c": 2.358, "along c": 2.175}}, "ground_state": {"method": "r²SCAN", "program": "dft", "energy_above_hull_meV_per_atom": 66, "magnetic_order": "none"}, "notes_on_the_results": {"notes": ["The electrons' response keeps r²SCAN's own gap, which is about 2.5 eV on its k-mesh, though a mesh can miss the band edges. The cell is clamped, as above its acoustic resonances, so the part that a piezoelectric strain adds is left out.", "The product n³r is largest for about the same light and field as r."]}, "run_times": {"this_property": ["r²SCAN DFPT Raman tensors and χ⁽²⁾ with their ground state (8 atoms, 5×5×5 k-mesh, further k-points of its own for the field's response): 37 s on 16 vCPUs (Intel Xeon).", "r²SCAN DFPT Γ-point phonons, permittivity and Born charges with their ground state (8 atoms, 128 k-points, further k-points of its own for the field's response): 28 s on 16 vCPUs (Intel Xeon).", "Together these used 17 vCPU-minutes."]}}